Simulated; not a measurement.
{"property": "formation energy and charge levels of a defect in a 2D semiconductor or insulator", "host": "monolayer phosphorene (black phosphorus)", "formula": "P", "defect": "In on a site of P", "symbol": "In_P", "series": ["Atoms on a site of P, in monolayer phosphorene, with what is put in changing", "Monolayers with In on the site of an atom, with the host changing"], "method": "Plane-wave PAW DFT in our DFT code, on a free-standing monolayer that repeats only in its plane, with no symmetry and no vibrations. r²SCAN+rVV10 made 102 rough relaxations in a cell of 48 sites at one k-point, from different sites, remade bonds, random moves and net spins, and from the lowest neutral shapes among 120 relaxations in the learned potential PET-MAD and in another. r²SCAN+rVV10 relaxed the lowest few at each charge in the main cell of 144 sites at Γ, and HSE06, which has no dispersion here, relaxed the lowest few of those, and each charge's shape at the next. r²SCAN+rVV10 also tried HSE06's lowest. rev-vdW-DF2 relaxed only r²SCAN+rVV10's lowest, or failing that HSE06's. Each of these three functionals has its own lattice, which is held. Forces were brought under 0.025 eV/Å. The charges from −2 to +2 were tried. The screened hybrid is a single point on HSE06's structure. It is r²SCAN with a share of exact exchange that follows the sheet's calculated screening, from 7% at short range to 100% at long range. Spin–orbit coupling is only in the values that name it, which are single points with any moment along the normal. Each listed charge's lowest state in the main cell was tested by our DFT code's search for lower electronic states. A charged cell is corrected to a lone defect by our own form of the dielectric-slab correction (after Komsa and others, Phys. Rev. X 4, 031044), with r²SCAN+rVV10's static polarisabilities and the far atoms' potentials. The large cell has 256 sites.", "lab_check_and_known_error": "This kind missed its lab check for levels, sites and ionisation energies, and passed it for the type of doping. The levels were measured by tunnelling in Mo and W dichalcogenides on substrates, while these sheets are free, and are themselves uncertain by 0.1 to 0.35 eV. With spin–orbit shifts added, HSE06's one-electron levels missed 21 measured depths by 0.30 eV on average (14% of the gap, against a mark of 10%), mostly by being shallower, and ordered 87% of clearly different pairs rightly. Its charge transition levels missed 12 by 0.29 eV (15%), the screened hybrid's by 0.27 (14%), and both ordered only 55% rightly. HSE06 had the measured type of doping in 24 of 26 cases, and the site, shape or spin in 10 of 14, some of them measured on thicker crystals, and two hosts' ionisation energies missed by 3% on average. Before doubtful measurements were set aside those were 25 of 29, 10 of 15 and, for three hosts, 6%. No formation energy was checked against a measurement. In r²SCAN+rVV10, and mostly in Mo and W dichalcogenides, a cell about twice as large moved formation energies and levels by 0.02 eV on average (under 1% of the mean energy or gap), though a shallow carrier's can move by 0.2. In that functional VASP repeated 49 formation energies to 0.02 eV on average (0.7% of their mean size), and 99 levels to under 0.01 eV (0.3% of the gap). In 59 cases from across this kind, a search with three times the starts found an HSE06 state that was over 0.1 eV lower (4% of a typical gap) at 10 of 195 charges, by up to 0.85 eV, though at none in a Mo or W dichalcogenide.", "definitions": "A defect counts as named while its guests stay near their sites and no other atom leaves its own by most of a bond. Other defects of the same atoms, such as swaps, weren't searched in full. Charge transition levels are thermodynamic, between the lowest shapes and spins found at each charge, and include the weakly screened energy of charging a sheet in vacuum. Of the band gaps, only the screened hybrid's and G₀W₀'s have that energy too, so a level just beyond another method's edge (a negative depth) can be inside a free sheet's gap. The screened hybrid's depths can be a few tenths of an eV too large, as its gap is mostly wider than G₀W₀'s and lacks spin–orbit coupling. A substrate or a dielectric would narrow the gap, and make donors and acceptors shallower. A carrier spreads over the cell if its mean weight on the outer half of the atoms is over 60% of that on all. A charge that is only such a carrier isn't counted, and a method that doesn't hold a charge has no value for its levels. A defect that is positive at mid-gap acts as a donor, and one that is negative as an acceptor, while a neutral one may still be a deep trap. There two charges are given where a level lies within 0.1 eV, and a neutral defect's spread carrier counts as given up. The screening length is 2π times the in-plane polarisability. One-electron levels are Kohn–Sham eigenvalues above that method's valence band, aligned by the far atoms with no charge correction. They're among the ten bands on either side of the last filled one, less those that spread over the cell. Without spin or spin–orbit coupling each holds two electrons. HSE06's solid reservoirs have r²SCAN+rVV10's cells, which are scaled to its own minimum unless they hold layers, chains or molecules. In a limit that is rich in one of the host's elements, the monolayer sets the other's, and no further compound is considered. A method in which the monolayer is unstable against its elements has no such limits. Heights count from the bent sheet, and nearest atoms are in Å from the defect's middle, with z along the normal. Moments are Hirshfeld's. A small v is a vacancy.", "notes": ["At the charge +2, r²SCAN+rVV10 didn't hold a further hole at the defect.", "At the charge +1, r²SCAN+rVV10 didn't hold a further hole at the defect.", "In HSE06 the level to the charge -2 lies well inside the conduction band, and isn't listed.", "In HSE06 the charge -1 is stable over less than 0.15 eV, which is within the method's error."], "host_values": {"lattice_constants_Å": {"HSE06": [3.284, 4.583], "r²SCAN+rVV10": [3.288, 4.587], "rev-vdW-DF2": [3.309, 4.541]}, "bonds_in_HSE06_Å": {"P–P": [2.2, 2.23]}, "band_gap_eV": {"HSE06": 1.6, "screened hybrid": 2.15, "r²SCAN+rVV10": 1.03, "rev-vdW-DF2": 0.78, "r²SCAN+rVV10 with spin–orbit coupling": 1.03, "G₀W₀ from r²SCAN, on HSE06's structure": 2.18}, "valence_band_from_the_vacuum_eV": {"HSE06": -5.46, "screened hybrid": -5.76, "r²SCAN+rVV10": -5.2, "rev-vdW-DF2": -5.16, "r²SCAN+rVV10 with spin–orbit coupling": -5.2}, "static_screening_length_in_r²SCAN+rVV10_Å": 32.4}, "formation_energy_when_neutral_eV": {"from solid In (I4/mmm) and black P": {"HSE06": 0.92, "r²SCAN+rVV10": 0.85, "rev-vdW-DF2": 0.84, "r²SCAN+rVV10 in the large cell": 0.83}, "with P from the monolayer itself": {"HSE06": 0.93, "r²SCAN+rVV10": 0.94, "rev-vdW-DF2": 0.94}}, "charge_with_the_Fermi_level_at_mid_gap": {"HSE06": "0", "screened hybrid": "0", "r²SCAN+rVV10": "0", "rev-vdW-DF2": "0"}, "charges_stable_within_the_gap": {"HSE06": [0, -1], "screened hybrid": [0, -1]}, "charge_transition_levels": [{"transition": "(0/-1)", "from_the_vacuum_eV": {"HSE06": -3.88, "screened hybrid": -3.97, "r²SCAN+rVV10": -3.98, "r²SCAN+rVV10 with spin–orbit coupling": -3.98, "r²SCAN+rVV10 in the large cell": -3.99}, "above_the_valence_band_eV": {"HSE06": 1.58, "screened hybrid": 1.79, "r²SCAN+rVV10": 1.22, "r²SCAN+rVV10 with spin–orbit coupling": 1.22, "r²SCAN+rVV10 in the large cell": 1.2}, "below_the_conduction_band_eV": {"HSE06": 0.02, "screened hybrid": 0.36, "r²SCAN+rVV10": -0.18, "r²SCAN+rVV10 with spin–orbit coupling": -0.19, "r²SCAN+rVV10 in the large cell": -0.17}}], "agreement_of_the_methods": "HSE06, r²SCAN+rVV10 and rev-vdW-DF2 agree on the sign of the formation energy from the elements, and span 0.08 eV, or 9% of the largest. HSE06, screened hybrid, r²SCAN+rVV10 and rev-vdW-DF2 agree on its charge at mid-gap. From the vacuum, the 3 functionals' (0/-1) levels span 0.10 eV, or 6% of HSE06's gap.", "states": [{"charge": 0, "method": "HSE06", "net_spin_μB": 0, "structure": "One In lies 0.14 Å inwards and 0.19 Å sideways from a site of P, with 3 P at 2.51 Å. The sheet bends by 0.4 Å across the cell.", "Bader_charges_e": ["In +0.91"], "one_electron_levels_in_the_gap_eV": {"HSE06": ["1.46: empty, 79% on P, 21% on In"], "r²SCAN+rVV10 with spin–orbit coupling": ["0.96 (×2): empty"]}, "nearest_atoms": ["In 0.00 0.00 0.67", "P 1.90 1.57 1.19", "P -1.90 1.57 1.19", "P 0.00 -0.83 -1.71", "P 1.63 -2.80 0.53", "P -1.63 -2.80 0.53", "P 1.66 2.44 -0.86", "P -1.66 2.44 -0.86"]}, {"charge": -1, "method": "HSE06", "net_spin_μB": 1, "structure": "One In lies 0.24 Å outwards and 0.24 Å sideways from a site of P, with 3 P at 2.57 (×2) and 2.60 Å. The sheet bends by 0.3 Å across the cell.", "largest_moments_μB": ["In 0.42", "P 0.10", "P 0.06", "P 0.06", "P 0.05", "P 0.05"], "Bader_charges_e": ["In +0.70"], "one_electron_levels_in_the_gap_eV": {"HSE06": ["0.10: up, filled, 97% on P", "0.91: up, filled, 65% on P, 35% on In", "0.16: down, filled, 96% on P"], "r²SCAN+rVV10 with spin–orbit coupling": ["0.07: filled", "0.12: filled", "0.71: filled"]}, "charge_correction_eV": 0.6, "nearest_atoms": ["In 0.00 0.00 1.26", "P 1.87 1.75 1.30", "P -1.87 1.76 1.30", "P 0.00 -0.69 -1.25", "P -1.66 -2.84 0.87", "P 1.66 -2.84 0.87", "P -1.67 2.49 -0.78", "P 1.67 2.49 -0.78", "P 3.39 0.23 1.00", "P -3.39 0.23 1.00"]}], "lowest_neutral_shapes_of_the_search": [{"method": "r²SCAN+rVV10, roughly, in the small cell", "above_the_lowest_eV": 0.0, "net_spin_μB": 0, "structure": "One In lies 0.20 Å inwards and 0.13 Å sideways from a site of P, with 3 P at 2.51 Å. The sheet bends by 0.3 Å across the cell."}, {"method": "r²SCAN+rVV10, roughly, in the small cell", "above_the_lowest_eV": 0.35, "net_spin_μB": 0, "structure": "One P lies 0.60 Å inwards and 0.81 Å sideways from a site of P, with 3 P at 2.19, 2.28 and 2.35 Å and 1 In at 2.81 Å. One In lies 1.54 Å outwards and 0.21 Å sideways from a site of P, with 2 P at 2.73 and 2.81 Å. From it, that site's other neighbours are 1 P at 3.84 Å. Those two sites are 2.21 Å apart, in one plane of atoms. The sheet bends by 0.3 Å across the cell."}, {"method": "r²SCAN+rVV10, roughly, in the small cell", "above_the_lowest_eV": 0.75, "net_spin_μB": 0, "structure": "One P lies 0.58 Å outwards and 1.34 Å sideways from a site of P, with 2 P at 2.23 and 2.34 Å and 1 In at 2.50 Å. From it, that site's other neighbours are 1 P at 4.01 Å. One In lies 0.96 Å sideways from a site of P, with 4 P at 2.50, 2.57, 2.59 and 2.89 Å. From it, that site's other neighbours are 1 P at 3.58 Å. Those two sites are 2.20 Å apart, in one plane of atoms. The sheet bends by 0.4 Å across the cell."}, {"method": "r²SCAN+rVV10, roughly, in the small cell", "above_the_lowest_eV": 1.04, "net_spin_μB": 0, "structure": "One P lies 0.89 Å outwards and 0.71 Å sideways from a site of P, with 2 P at 2.23 Å and 1 In at 2.70 Å. One In lies 0.74 Å inwards and 0.08 Å sideways from a site of P, with 4 P at 2.45, 2.47, 2.52 and 2.70 Å. Those two sites are 2.25 Å apart. The sheet bends by 0.3 Å across the cell."}], "run_times": ["r²SCAN+rVV10 single point in our DFT code (48 atoms): 12 s on 4 vCPUs (AMD EPYC).", "r²SCAN+rVV10 rough relaxations of the search, up to eight in turn, in our DFT code, 19 runs (48 atoms): 31 to 626 s each on 4 vCPUs (AMD EPYC 9755).", "relaxations with a learned potential, and not DFT (48 atoms): 5 s on one shared H100.", "relaxations with the learned potential PET-MAD, and not DFT (48 atoms): 101 s on 16 vCPUs (AMD EPYC).", "r²SCAN+rVV10 single point in our DFT code, 5 runs (144 atoms): 32 to 125 s each on 16 vCPUs (AMD EPYC, AMD EPYC 9755).", "r²SCAN+rVV10 relaxation in our DFT code, 12 runs (144 atoms): 145 to 505 s each on 16 vCPUs (AMD EPYC 9755, Intel Xeon 6975P-C).", "HSE06 single point in our DFT code (144 atoms): 13 s on one H200.", "HSE06 relaxation in our DFT code, 7 runs (144 atoms): 16 to 28 s each on one H100.", "HSE06 search for a lower electronic state in our DFT code, 3 runs (144 atoms): 27 to 43 s each on one H100.", "r²SCAN+rVV10 search for a lower electronic state in our DFT code, 3 runs (144 atoms): 187 to 586 s each on 16 vCPUs (AMD EPYC 9755, Intel Xeon 6975P-C).", "screened hybrid single point in our DFT code (144 atoms): 35 s on one H200.", "screened hybrid single point with a search for a lower electronic state in our DFT code, 3 runs (144 atoms): 38 to 83 s each on one H100.", "rev-vdW-DF2 single point in our DFT code (144 atoms): 20 s on 16 vCPUs (AMD EPYC).", "rev-vdW-DF2 relaxation with a search for a lower electronic state in our DFT code, 3 runs (144 atoms): 155 to 591 s each on 16 vCPUs (AMD EPYC 9755, Intel Xeon 6975P-C).", "r²SCAN+rVV10 spin–orbit single point in our DFT code (144 atoms): 10 s on one H100.", "r²SCAN+rVV10 spin–orbit single point with a search for a lower electronic state in our DFT code, 3 runs (144 atoms): 12 to 28 s each on one H100.", "r²SCAN+rVV10 single point in our DFT code (256 atoms): 11 s on one H200.", "r²SCAN+rVV10 relaxation in our DFT code, 3 runs (256 atoms): 24 to 31 s each on one H100."]}